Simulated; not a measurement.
{"material": "amorphous Ti₀.₉Nb₀.₁O₁.₂₅N₀.₅₃ on GaN", "family": "amorphous insulators on GaN and silicon carbide", "design": {"channel": "GaN", "host": "Ti", "guest": "Nb", "share": 0.1, "nitrogen": 0.3}, "what": "one periodic stack of amorphous Ti₀.₉Nb₀.₁O₁.₂₅N₀.₅₃ and GaN(0001), with two interfaces", "formula": "Ga120Nb4Ti36H18N144O55", "method": "Quenched from the melt with the learned potential PET-MAD, and partly relaxed in r²SCAN with the channel's inner planes held. The barriers use this stack's line-up, HSE06 edges for the channel, and dielectric-dependent PBE0 edges for the vibrating glass. The channel is two mirrored halves, whose backs are capped with hydrogen and face each other across a gap.", "check_against_measurements": {"summary": "Barriers for holes were compared with 18 photoemission values from three groups, mostly of simple oxides on GaN. A change of insulator within one group's values was 0.63 eV off, against 1.03 eV for predicting no change, but among the metal oxides alone it was hardly better than predicting no change. Barriers for electrons failed the same check (1.6 eV off, no better than no change), and oxynitrides, the interface's own dipole and the other properties are unchecked.", "properties": {"barrier for holes": {"bar": "missed, with an error in a change of 0.63 eV, where 0.5 was allowed and predicting no change gives 1.03", "least_change_taken_as_resolved": "0.65 eV"}}, "failed": {"barrier for electrons": "an error in a change of 1.63 eV, against a bar of 0.50 and 1.60 for predicting no change"}}, "known_limit": "Against 12 measured cases on GaN and SiC, ten of this method's conduction edges were within about 0.8 eV, as often high as low. MgO's was about 3 eV too low, and that of an oxide of Al and Ti 1.5 eV too high. So a change in the barrier for electrons between insulators was no better than predicting none.", "caveats": ["By our own rule, a cell is partly crystallised if its cations' strongest Bragg peak is over half a perfect crystal's. Glassy ones have 0.15 to 0.4 of it, and some lie between.", "The hybrid's gaps of these glasses can miss those of real films by about 2 eV either way. Silica's is 9.9 eV against a measured 8.9 (Afanas'ev and Stesmans, 2000), and MgO's barriers on GaN are 2.3 eV for holes and 0.1 for electrons, against a measured 1.2 and 2.8 (Supardan and colleagues, 2019)."], "against_photoemission": "This very pair wasn't compared. In the check's TiO₂ on GaN, the insulator's conduction edge over the channel's valence edge is 0.53 eV above one group's measured value, and the barrier for holes is 0.34 eV above one group's measured value. Nitrogen moves the valence edge, and this design may miss by another amount.", "quench_ps": 13.8, "partly_crystallised": false, "strongest_bragg_peak_of_the_cations": 0.273, "barriers_ev": {"electrons": -0.115, "holes": 0.169}, "r2scan_gap_at_one_k_point_ev": 0.187, "largest_force_left_ev_angstrom": 0.103, "structure_from_learned_potential": {"lattice_angstrom": [[9.567, 5.524, 0.0], [-9.567, 5.524, 0.0], [0.0, 0.0, 45.562]], "sites_fractional": [["Ga", 0.9958, 0.5006, 0.6162], ["Ga", 0.1673, 0.8365, 0.6147], ["Ga", 0.9973, 0.0019, 0.6167], ["Ga", 0.1664, 0.3338, 0.6145], ["Ga", 0.3335, 0.6652, 0.616], ["Ga", 0.3331, 0.1662, 0.6151], ["Ga", 0.498, 0.4998, 0.6132], ["Ga", 0.6638, 0.8325, 0.613], ["Ga", 0.4976, 1.0, 0.6142], ["Ga", 0.6664, 0.3373, 0.6173], ["Ga", 0.831, 0.6677, 0.6137], ["Ga", 0.8302, 0.166, 0.6161], ["N", 0.1658, 0.6666, 0.6031], ["N", 0.3331, 0.0016, 0.6004], ["N", 0.165, 0.165, 0.6023], ["N", 0.3317, 0.5011, 0.6005], ["N", 0.4965, 0.8329, 0.6009], ["N", 0.4994, 0.3326, 0.6014], ["N", 0.6656, 0.6666, 0.6], ["N", 0.8329, 0.0009, 0.6011], ["N", 0.6647, 0.1697, 0.6028], ["N", 0.8308, 0.5007, 0.6012], ["N", 0.9986, 0.8357, 0.6024], ["N", 0.9976, 0.3341, 0.6028], ["Ga", 0.1667, 0.6664, 0.5592], ["Ga", 0.3336, 0.0005, 0.5581], ["Ga", 0.1665, 0.1661, 0.5589], ["Ga", 0.3333, 0.5006, 0.5581], ["Ga", 0.4991, 0.833, 0.5583], ["Ga", 0.5004, 0.3329, 0.5587], ["Ga", 0.6667, 0.6666, 0.5577], ["Ga", 0.8339, 0.0005, 0.5586], ["Ga", 0.6666, 0.1676, 0.5592], ["Ga", 0.8326, 0.4995, 0.5586], ["Ga", 0.9998, 0.8341, 0.5589], ["Ga", 0.9994, 0.3334, 0.5592], ["N", 0.0, 0.5, 0.5448], ["N", 0.1667, 0.8333, 0.5448], ["N", 0.0, 0.0, 0.5448], ["N", 0.1667, 0.3333, 0.5448], ["N", 0.3333, 0.6667, 0.5448], ["N", 0.3333, 0.1667, 0.5448], ["N", 0.5, 0.5, 0.5448], ["N", 0.6667, 0.8333, 0.5448], ["N", 0.5, 0.0, 0.5448], ["N", 0.6667, 0.3333, 0.5448], ["N", 0.8333, 0.6667, 0.5448], ["N", 0.8333, 0.1667, 0.5448], ["Ga", 0.0, 0.5, 0.5018], ["Ga", 0.1667, 0.8333, 0.5018], ["Ga", 0.0, 0.0, 0.5018], ["Ga", 0.1667, 0.3333, 0.5018], ["Ga", 0.3333, 0.6667, 0.5018], ["Ga", 0.3333, 0.1667, 0.5018], ["Ga", 0.5, 0.5, 0.5018], ["Ga", 0.6667, 0.8333, 0.5018], ["Ga", 0.5, 0.0, 0.5018], ["Ga", 0.6667, 0.3333, 0.5018], ["Ga", 0.8333, 0.6667, 0.5018], ["Ga", 0.8333, 0.1667, 0.5018], ["N", 0.1667, 0.6667, 0.4878], ["N", 0.3333, 1.0, 0.4878], ["N", 0.1667, 0.1667, 0.4878], ["N", 0.3333, 0.5, 0.4878], ["N", 0.5, 0.8333, 0.4878], ["N", 0.5, 0.3333, 0.4878], ["N", 0.6667, 0.6667, 0.4878], ["N", 0.8333, 1.0, 0.4878], ["N", 0.6667, 0.1667, 0.4878], ["N", 0.8333, 0.5, 0.4878], ["N", 0.0, 0.8333, 0.4878], ["N", 1.0, 0.3333, 0.4878], ["Ga", 0.1667, 0.6667, 0.4448], ["Ga", 0.3333, 1.0, 0.4448], ["Ga", 0.1667, 0.1667, 0.4448], ["Ga", 0.3333, 0.5, 0.4448], ["Ga", 0.5, 0.8333, 0.4448], ["Ga", 0.5, 0.3333, 0.4448], ["Ga", 0.6667, 0.6667, 0.4448], ["Ga", 0.8333, 1.0, 0.4448], ["Ga", 0.6667, 0.1667, 0.4448], ["Ga", 0.8333, 0.5, 0.4448], ["Ga", 0.0, 0.8333, 0.4448], ["Ga", 1.0, 0.3333, 0.4448], ["N", 0.0, 0.5, 0.4308], ["N", 0.1667, 0.8333, 0.4308], ["N", 0.0, 0.0, 0.4308], ["N", 0.1667, 0.3333, 0.4308], ["N", 0.3333, 0.6667, 0.4308], ["N", 0.3333, 0.1667, 0.4308], ["N", 0.5, 0.5, 0.4308], ["N", 0.6667, 0.8333, 0.4308], ["N", 0.5, 0.0, 0.4308], ["N", 0.6667, 0.3333, 0.4308], ["N", 0.8333, 0.6667, 0.4308], ["N", 0.8333, 0.1667, 0.4308], ["Ga", 0.0, 0.5, 0.3878], ["Ga", 0.1667, 0.8333, 0.3878], ["Ga", 0.0, 0.0, 0.3878], ["Ga", 0.1667, 0.3333, 0.3878], ["Ga", 0.3333, 0.6667, 0.3878], ["Ga", 0.3333, 0.1667, 0.3878], ["Ga", 0.5, 0.5, 0.3878], ["Ga", 0.6667, 0.8333, 0.3878], ["Ga", 0.5, 0.0, 0.3878], ["Ga", 0.6667, 0.3333, 0.3878], ["Ga", 0.8333, 0.6667, 0.3878], ["Ga", 0.8333, 0.1667, 0.3878], ["N", 0.1667, 0.6667, 0.3737], ["N", 0.3333, 1.0, 0.3737], ["N", 0.1667, 0.1667, 0.3737], ["N", 0.3333, 0.5, 0.3737], ["N", 0.5, 0.8333, 0.3737], ["N", 0.5, 0.3333, 0.3737], ["N", 0.6667, 0.6667, 0.3737], ["N", 0.8333, 1.0, 0.3737], ["N", 0.6667, 0.1667, 0.3737], ["N", 0.8333, 0.5, 0.3737], ["N", 0.0, 0.8333, 0.3737], ["N", 1.0, 0.3333, 0.3737], ["H", 0.3333, 1.0, 0.3514], ["H", 0.1667, 0.1667, 0.3514], ["H", 0.3333, 0.5, 0.3514], ["H", 0.5, 0.8333, 0.3514], ["H", 0.6667, 0.6667, 0.3514], ["H", 0.6667, 0.1667, 0.3514], ["H", 0.8333, 0.5, 0.3514], ["H", 0.0, 0.8333, 0.3514], ["H", 1.0, 0.3333, 0.3514], ["Ga", 0.0077, 0.5132, 0.0003], ["Ga", 0.1844, 0.8421, 0.9999], ["Ga", 0.0016, 0.0034, 0.0015], ["Ga", 0.1665, 0.3372, 0.001], ["Ga", 0.3369, 0.6686, 0.0023], ["Ga", 0.3306, 0.1727, 0.9991], ["Ga", 0.5054, 0.5036, 0.0029], ["Ga", 0.6701, 0.839, 0.0004], ["Ga", 0.475, 0.9857, 0.998], ["Ga", 0.6646, 0.333, 0.0009], ["Ga", 0.8385, 0.6694, 0.0024], ["Ga", 0.834, 0.1778, 0.9953], ["N", 0.1734, 0.6719, 0.0163], ["N", 0.3334, 0.0146, 0.0163], ["N", 0.1655, 0.1712, 0.0143], ["N", 0.3356, 0.5004, 0.0147], ["N", 0.5027, 0.8366, 0.0141], ["N", 0.5001, 0.3353, 0.0146], ["N", 0.6719, 0.6717, 0.0152], ["N", 0.8348, 0.0103, 0.0128], ["N", 0.6575, 0.1587, 0.0106], ["N", 0.834, 0.4993, 0.014], ["N", 0.0098, 0.8371, 0.0136], ["N", 0.9993, 0.3398, 0.0131], ["Ga", 0.1673, 0.6673, 0.0581], ["Ga", 0.3337, 0.002, 0.0578], ["Ga", 0.1673, 0.1672, 0.0571], ["Ga", 0.3332, 0.4998, 0.0576], ["Ga", 0.5006, 0.8344, 0.0571], ["Ga", 0.4995, 0.3324, 0.0573], ["Ga", 0.6674, 0.6676, 0.0578], ["Ga", 0.8335, 0.0023, 0.0563], ["Ga", 0.6653, 0.1643, 0.0554], ["Ga", 0.8336, 0.4995, 0.0572], ["Ga", 0.0026, 0.8343, 0.0569], ["Ga", 0.9991, 0.3336, 0.0564], ["N", 0.0, 0.5, 0.071], ["N", 0.1667, 0.8333, 0.071], ["N", 0.0, 0.0, 0.071], ["N", 0.1667, 0.3333, 0.071], ["N", 0.3333, 0.6667, 0.071], ["N", 0.3333, 0.1667, 0.071], ["N", 0.5, 0.5, 0.071], ["N", 0.6667, 0.8333, 0.071], ["N", 0.5, 0.0, 0.071], ["N", 0.6667, 0.3333, 0.071], ["N", 0.8333, 0.6667, 0.071], ["N", 0.8333, 0.1667, 0.071], ["Ga", 0.0, 0.5, 0.114], ["Ga", 0.1667, 0.8333, 0.114], ["Ga", 0.0, 0.0, 0.114], ["Ga", 0.1667, 0.3333, 0.114], ["Ga", 0.3333, 0.6667, 0.114], ["Ga", 0.3333, 0.1667, 0.114], ["Ga", 0.5, 0.5, 0.114], ["Ga", 0.6667, 0.8333, 0.114], ["Ga", 0.5, 0.0, 0.114], ["Ga", 0.6667, 0.3333, 0.114], ["Ga", 0.8333, 0.6667, 0.114], ["Ga", 0.8333, 0.1667, 0.114], ["N", 0.1667, 0.6667, 0.1281], ["N", 0.3333, 1.0, 0.1281], ["N", 0.1667, 0.1667, 0.1281], ["N", 0.3333, 0.5, 0.1281], ["N", 0.5, 0.8333, 0.1281], ["N", 0.5, 0.3333, 0.1281], ["N", 0.6667, 0.6667, 0.1281], ["N", 0.8333, 1.0, 0.1281], ["N", 0.6667, 0.1667, 0.1281], ["N", 0.8333, 0.5, 0.1281], ["N", 0.0, 0.8333, 0.1281], ["N", 1.0, 0.3333, 0.1281], ["Ga", 0.1667, 0.6667, 0.171], ["Ga", 0.3333, 1.0, 0.171], ["Ga", 0.1667, 0.1667, 0.171], ["Ga", 0.3333, 0.5, 0.171], ["Ga", 0.5, 0.8333, 0.171], ["Ga", 0.5, 0.3333, 0.171], ["Ga", 0.6667, 0.6667, 0.171], ["Ga", 0.8333, 1.0, 0.171], ["Ga", 0.6667, 0.1667, 0.171], ["Ga", 0.8333, 0.5, 0.171], ["Ga", 0.0, 0.8333, 0.171], ["Ga", 1.0, 0.3333, 0.171], ["N", 0.0, 0.5, 0.1851], ["N", 0.1667, 0.8333, 0.1851], ["N", 0.0, 0.0, 0.1851], ["N", 0.1667, 0.3333, 0.1851], ["N", 0.3333, 0.6667, 0.1851], ["N", 0.3333, 0.1667, 0.1851], ["N", 0.5, 0.5, 0.1851], ["N", 0.6667, 0.8333, 0.1851], ["N", 0.5, 0.0, 0.1851], ["N", 0.6667, 0.3333, 0.1851], ["N", 0.8333, 0.6667, 0.1851], ["N", 0.8333, 0.1667, 0.1851], ["Ga", 0.0, 0.5, 0.228], ["Ga", 0.1667, 0.8333, 0.228], ["Ga", 0.0, 0.0, 0.228], ["Ga", 0.1667, 0.3333, 0.228], ["Ga", 0.3333, 0.6667, 0.228], ["Ga", 0.3333, 0.1667, 0.228], ["Ga", 0.5, 0.5, 0.228], ["Ga", 0.6667, 0.8333, 0.228], ["Ga", 0.5, 0.0, 0.228], ["Ga", 0.6667, 0.3333, 0.228], ["Ga", 0.8333, 0.6667, 0.228], ["Ga", 0.8333, 0.1667, 0.228], ["N", 0.1667, 0.6667, 0.2421], ["N", 0.3333, 1.0, 0.2421], ["N", 0.1667, 0.1667, 0.2421], ["N", 0.3333, 0.5, 0.2421], ["N", 0.5, 0.8333, 0.2421], ["N", 0.5, 0.3333, 0.2421], ["N", 0.6667, 0.6667, 0.2421], ["N", 0.8333, 1.0, 0.2421], ["N", 0.6667, 0.1667, 0.2421], ["N", 0.8333, 0.5, 0.2421], ["N", 0.0, 0.8333, 0.2421], ["N", 1.0, 0.3333, 0.2421], ["H", 0.3333, 1.0, 0.2644], ["H", 0.1667, 0.1667, 0.2644], ["H", 0.3333, 0.5, 0.2644], ["H", 0.5, 0.8333, 0.2644], ["H", 0.6667, 0.6667, 0.2644], ["H", 0.6667, 0.1667, 0.2644], ["H", 0.8333, 0.5, 0.2644], ["H", 0.0, 0.8333, 0.2644], ["H", 1.0, 0.3333, 0.2644], ["Ti", 0.7387, 0.9276, 0.8326], ["O", 0.1453, 0.9442, 0.707], ["Ti", 0.6307, 0.8169, 0.735], ["Ti", 0.551, 0.2268, 0.7403], ["O", 0.6576, 0.5107, 0.7023], ["O", 0.7462, 0.3118, 0.7372], ["Ti", 0.3748, 0.052, 0.7904], ["Ti", 0.9508, 0.6389, 0.9318], ["Ti", 0.0473, 0.7797, 0.7366], ["O", 0.9467, 0.2808, 0.7492], ["O", 0.6249, 0.5254, 0.8688], ["O", 0.9866, 0.9919, 0.9609], ["O", 0.1871, 0.8791, 0.654], ["N", 0.5357, 0.3716, 0.76], ["O", 0.4727, 0.1686, 0.7035], ["N", 0.6704, 0.8102, 0.9589], ["Ti", 0.9389, 0.8998, 0.8854], ["O", 0.8395, 0.8929, 0.7047], ["O", 0.12, 0.1846, 0.7736], ["O", 0.1653, 0.5371, 0.9088], ["O", 0.071, 0.1704, 0.7154], ["O", 0.9589, 0.5098, 0.6558], ["O", 0.9821, 0.0171, 0.6581], ["O", 0.3917, 0.0246, 0.8839], ["O", 0.552, 0.8261, 0.8398], ["O", 0.1951, 0.3502, 0.6543], ["Ti", 0.7884, 0.6289, 0.8472], ["N", 0.821, 0.3538, 0.7939], ["Ti", 0.8428, 0.8439, 0.9436], ["O", 0.5288, 0.6644, 0.7046], ["O", 0.6272, 0.941, 0.7021], ["Ti", 0.311, 0.9828, 0.6802], ["O", 0.1282, 0.0445, 0.9088], ["Ti", 0.2139, 0.943, 0.899], ["O", 0.9724, 0.8821, 0.7573], ["Ti", 0.3616, 0.6932, 0.8379], ["Ti", 0.7463, 0.3041, 0.9306], ["O", 0.6702, 0.3684, 0.6585], ["Ti", 0.4622, 0.8311, 0.6784], ["O", 0.2652, 0.9044, 0.816], ["Ti", 0.5106, 0.6584, 0.9437], ["N", 0.7267, 0.0673, 0.8077], ["N", 0.3239, 0.2023, 0.9569], ["Nb", 0.8065, 0.6948, 0.7805], ["N", 0.8528, 0.2498, 0.9536], ["Nb", 0.453, 0.5085, 0.8815], ["N", 0.5089, 0.6649, 0.9033], ["N", 0.355, 0.3533, 0.9097], ["O", 0.9602, 0.7567, 0.8154], ["Nb", 0.1351, 0.3402, 0.7378], ["N", 0.3211, 0.8759, 0.9674], ["O", 0.8072, 0.1343, 0.6558], ["Ti", 0.0459, 0.5357, 0.88], ["Nb", 0.8258, 0.262, 0.8296], ["Ti", 0.5214, 0.4972, 0.7314], ["N", 0.7019, 0.5404, 0.8107], ["Ti", 0.7558, 0.1553, 0.7686], ["O", 0.3533, 0.5324, 0.8491], ["Ti", 0.4796, 0.3374, 0.9398], ["O", 0.8547, 0.6862, 0.9615], ["O", 0.9389, 0.6125, 0.8597], ["N", 0.4082, 0.225, 0.8079], ["O", 0.3389, 0.8496, 0.7006], ["N", 0.556, 0.1222, 0.774], ["Ti", 0.2332, 0.7156, 0.9445], ["Ti", 0.0248, 0.0072, 0.6965], ["Ti", 0.9124, 0.4479, 0.758], ["O", 0.1919, 0.4645, 0.7072], ["O", 0.1187, 0.5241, 0.7566], ["Ti", 0.2798, 0.6932, 0.7622], ["O", 0.2072, 0.8062, 0.7562], ["Ti", 0.7735, 0.98, 0.6748], ["O", 0.82, 0.8806, 0.8002], ["O", 0.774, 0.0005, 0.7527], ["N", 0.6525, 0.819, 0.6546], ["Ti", 0.6428, 0.6522, 0.6734], ["O", 0.2002, 0.685, 0.8547], ["N", 0.6645, 0.6828, 0.7545], ["O", 0.8416, 0.9637, 0.9102], ["O", 0.5157, 0.5043, 0.9607], ["O", 0.1556, 0.337, 0.9594], ["N", 0.9086, 0.6163, 0.7616], ["O", 0.8062, 0.8111, 0.8546], ["O", 0.9668, 0.6494, 0.707], ["Ti", 0.0416, 0.3875, 0.9367], ["N", 0.8945, 0.4609, 0.9124], ["Ti", 0.6147, 0.3406, 0.8033], ["O", 0.6481, 0.3435, 0.9598], ["Ti", 0.4895, 0.325, 0.6784], ["O", 0.4655, 0.9678, 0.655], ["N", 0.0393, 0.2524, 0.909], ["Ti", 0.3305, 0.268, 0.7747], ["O", 0.9745, 0.3805, 0.8566], ["O", 0.3538, 0.6478, 0.9604], ["N", 0.3834, 0.3737, 0.7042], ["O", 0.837, 0.0829, 0.859], ["O", 0.8137, 0.6634, 0.6558], ["Ti", 0.9371, 0.0285, 0.7736], ["Ti", 0.8603, 0.1295, 0.8993], ["O", 0.3501, 0.657, 0.6579], ["Ti", 0.3202, 0.4748, 0.6774], ["N", 0.0559, 0.5809, 0.9603], ["Ti", 0.5657, 0.1756, 0.8791], ["N", 0.8771, 0.1396, 0.8011], ["O", 0.5735, 0.2948, 0.9069], ["O", 0.4631, 0.776, 0.7496], ["N", 0.4984, 0.4995, 0.655], ["N", 0.8874, 0.7574, 0.9086], ["O", 0.3566, 0.1661, 0.6562], ["N", 0.1334, 0.7631, 0.9147], ["N", 0.6499, 0.2507, 0.8418], ["O", 0.3152, 0.1084, 0.7582], ["Ti", 0.8427, 0.5357, 0.6773], ["O", 0.3216, 0.4284, 0.7578], ["Ti", 0.1076, 0.7859, 0.8361], ["Ti", 0.1884, 0.2213, 0.9294], ["O", 0.699, 0.1555, 0.9005], ["O", 0.3126, 0.6797, 0.8006], ["O", 0.1042, 0.9032, 0.8649]]}, "structure_after_r2scan": {"lattice_angstrom": [[9.567, 5.524, 0.0], [-9.567, 5.524, 0.0], [0.0, 0.0, 45.562]], "sites_fractional": [["Ga", 0.9951, 0.498, 0.6164], ["Ga", 0.1667, 0.834, 0.6149], ["Ga", 0.9971, 0.9996, 0.6164], ["Ga", 0.1661, 0.3316, 0.615], ["Ga", 0.3328, 0.6623, 0.6164], ["Ga", 0.3323, 0.1633, 0.6152], ["Ga", 0.4971, 0.4969, 0.6136], ["Ga", 0.6639, 0.8301, 0.6139], ["Ga", 0.4967, 0.9966, 0.6148], ["Ga", 0.6655, 0.3342, 0.6172], ["Ga", 0.8303, 0.665, 0.6139], ["Ga", 0.8297, 0.1623, 0.6169], ["N", 0.1654, 0.6642, 0.603], ["N", 0.333, 0.999, 0.6005], ["N", 0.1651, 0.1636, 0.6021], ["N", 0.3309, 0.4986, 0.6005], ["N", 0.4962, 0.8301, 0.6011], ["N", 0.4986, 0.3298, 0.6012], ["N", 0.6649, 0.6642, 0.6001], ["N", 0.8322, 0.9985, 0.6011], ["N", 0.6644, 0.1664, 0.6029], ["N", 0.8304, 0.4984, 0.601], ["N", 0.9982, 0.8332, 0.6022], ["N", 0.9969, 0.3311, 0.603], ["Ga", 0.1667, 0.6661, 0.5595], ["Ga", 0.3337, 0.0003, 0.5584], ["Ga", 0.1666, 0.1661, 0.5591], ["Ga", 0.3331, 0.5003, 0.5584], ["Ga", 0.4992, 0.8327, 0.5586], ["Ga", 0.5003, 0.3327, 0.5588], ["Ga", 0.6666, 0.6665, 0.558], ["Ga", 0.8336, 0.0002, 0.5588], ["Ga", 0.6665, 0.1671, 0.5595], ["Ga", 0.8326, 0.4994, 0.5587], ["Ga", 0.9997, 0.8338, 0.559], ["Ga", 0.9993, 0.3329, 0.5595], ["N", 0.0, 0.5, 0.5448], ["N", 0.1667, 0.8333, 0.5448], ["N", 0.0, 0.0, 0.5448], ["N", 0.1667, 0.3333, 0.5448], ["N", 0.3333, 0.6667, 0.5448], ["N", 0.3333, 0.1667, 0.5448], ["N", 0.5, 0.5, 0.5448], ["N", 0.6667, 0.8333, 0.5448], ["N", 0.5, 0.0, 0.5448], ["N", 0.6667, 0.3333, 0.5448], ["N", 0.8333, 0.6667, 0.5448], ["N", 0.8333, 0.1667, 0.5448], ["Ga", 0.0, 0.5, 0.5018], ["Ga", 0.1667, 0.8333, 0.5018], ["Ga", 0.0, 0.0, 0.5018], ["Ga", 0.1667, 0.3333, 0.5018], ["Ga", 0.3333, 0.6667, 0.5018], ["Ga", 0.3333, 0.1667, 0.5018], ["Ga", 0.5, 0.5, 0.5018], ["Ga", 0.6667, 0.8333, 0.5018], ["Ga", 0.5, 0.0, 0.5018], ["Ga", 0.6667, 0.3333, 0.5018], ["Ga", 0.8333, 0.6667, 0.5018], ["Ga", 0.8333, 0.1667, 0.5018], ["N", 0.1667, 0.6667, 0.4878], ["N", 0.3333, 1.0, 0.4878], ["N", 0.1667, 0.1667, 0.4878], ["N", 0.3333, 0.5, 0.4878], ["N", 0.5, 0.8333, 0.4878], ["N", 0.5, 0.3333, 0.4878], ["N", 0.6667, 0.6667, 0.4878], ["N", 0.8333, 1.0, 0.4878], ["N", 0.6667, 0.1667, 0.4878], ["N", 0.8333, 0.5, 0.4878], ["N", 0.0, 0.8333, 0.4878], ["N", 1.0, 0.3333, 0.4878], ["Ga", 0.1667, 0.6667, 0.4448], ["Ga", 0.3333, 1.0, 0.4448], ["Ga", 0.1667, 0.1667, 0.4448], ["Ga", 0.3333, 0.5, 0.4448], ["Ga", 0.5, 0.8333, 0.4448], ["Ga", 0.5, 0.3333, 0.4448], ["Ga", 0.6667, 0.6667, 0.4448], ["Ga", 0.8333, 1.0, 0.4448], ["Ga", 0.6667, 0.1667, 0.4448], ["Ga", 0.8333, 0.5, 0.4448], ["Ga", 0.0, 0.8333, 0.4448], ["Ga", 1.0, 0.3333, 0.4448], ["N", 0.0, 0.5, 0.4308], ["N", 0.1667, 0.8333, 0.4308], ["N", 0.0, 0.0, 0.4308], ["N", 0.1667, 0.3333, 0.4308], ["N", 0.3333, 0.6667, 0.4308], ["N", 0.3333, 0.1667, 0.4308], ["N", 0.5, 0.5, 0.4308], ["N", 0.6667, 0.8333, 0.4308], ["N", 0.5, 0.0, 0.4308], ["N", 0.6667, 0.3333, 0.4308], ["N", 0.8333, 0.6667, 0.4308], ["N", 0.8333, 0.1667, 0.4308], ["Ga", 0.0, 0.5, 0.3878], ["Ga", 0.1667, 0.8333, 0.3878], ["Ga", 0.0, 0.0, 0.3878], ["Ga", 0.1667, 0.3333, 0.3878], ["Ga", 0.3333, 0.6667, 0.3878], ["Ga", 0.3333, 0.1667, 0.3878], ["Ga", 0.5, 0.5, 0.3878], ["Ga", 0.6667, 0.8333, 0.3878], ["Ga", 0.5, 0.0, 0.3878], ["Ga", 0.6667, 0.3333, 0.3878], ["Ga", 0.8333, 0.6667, 0.3878], ["Ga", 0.8333, 0.1667, 0.3878], ["N", 0.1667, 0.6667, 0.3737], ["N", 0.3333, 1.0, 0.3737], ["N", 0.1667, 0.1667, 0.3737], ["N", 0.3333, 0.5, 0.3737], ["N", 0.5, 0.8333, 0.3737], ["N", 0.5, 0.3333, 0.3737], ["N", 0.6667, 0.6667, 0.3737], ["N", 0.8333, 1.0, 0.3737], ["N", 0.6667, 0.1667, 0.3737], ["N", 0.8333, 0.5, 0.3737], ["N", 0.0, 0.8333, 0.3737], ["N", 1.0, 0.3333, 0.3737], ["H", 0.3333, 1.0, 0.3514], ["H", 0.1667, 0.1667, 0.3514], ["H", 0.3333, 0.5, 0.3514], ["H", 0.5, 0.8333, 0.3514], ["H", 0.6667, 0.6667, 0.3514], ["H", 0.6667, 0.1667, 0.3514], ["H", 0.8333, 0.5, 0.3514], ["H", 0.0, 0.8333, 0.3514], ["H", 1.0, 0.3333, 0.3514], ["Ga", 0.0076, 0.5104, 0.0003], ["Ga", 0.1839, 0.8392, 0.9997], ["Ga", 0.003, 0.0026, 0.0009], ["Ga", 0.1671, 0.3351, 0.0014], ["Ga", 0.3371, 0.6676, 0.0015], ["Ga", 0.331, 0.1703, 0.9994], ["Ga", 0.5058, 0.501, 0.0025], ["Ga", 0.671, 0.8361, 0.9999], ["Ga", 0.4747, 0.9822, 0.9977], ["Ga", 0.6649, 0.3311, 0.0006], ["Ga", 0.8391, 0.6685, 0.0023], ["Ga", 0.8344, 0.1755, 0.9959], ["N", 0.1735, 0.6697, 0.0164], ["N", 0.334, 0.0115, 0.0162], ["N", 0.1661, 0.1693, 0.0146], ["N", 0.3367, 0.4997, 0.0145], ["N", 0.5038, 0.8342, 0.0139], ["N", 0.5007, 0.3333, 0.0148], ["N", 0.672, 0.6693, 0.0151], ["N", 0.8356, 0.0076, 0.0128], ["N", 0.6578, 0.1573, 0.011], ["N", 0.8341, 0.4981, 0.014], ["N", 0.0101, 0.8366, 0.0137], ["N", 0.0004, 0.3381, 0.0137], ["Ga", 0.1673, 0.6672, 0.0579], ["Ga", 0.3337, 0.0017, 0.0577], ["Ga", 0.1671, 0.1668, 0.0572], ["Ga", 0.3334, 0.4999, 0.0574], ["Ga", 0.5007, 0.8341, 0.0568], ["Ga", 0.4996, 0.3324, 0.0573], ["Ga", 0.6674, 0.6673, 0.0576], ["Ga", 0.8335, 0.0019, 0.0561], ["Ga", 0.665, 0.1639, 0.0553], ["Ga", 0.8336, 0.4994, 0.0571], ["Ga", 0.0027, 0.8344, 0.0567], ["Ga", 0.9993, 0.3336, 0.0565], ["N", 0.0, 0.5, 0.071], ["N", 0.1667, 0.8333, 0.071], ["N", 0.0, 0.0, 0.071], ["N", 0.1667, 0.3333, 0.071], ["N", 0.3333, 0.6667, 0.071], ["N", 0.3333, 0.1667, 0.071], ["N", 0.5, 0.5, 0.071], ["N", 0.6667, 0.8333, 0.071], ["N", 0.5, 0.0, 0.071], ["N", 0.6667, 0.3333, 0.071], ["N", 0.8333, 0.6667, 0.071], ["N", 0.8333, 0.1667, 0.071], ["Ga", 0.0, 0.5, 0.114], ["Ga", 0.1667, 0.8333, 0.114], ["Ga", 0.0, 0.0, 0.114], ["Ga", 0.1667, 0.3333, 0.114], ["Ga", 0.3333, 0.6667, 0.114], ["Ga", 0.3333, 0.1667, 0.114], ["Ga", 0.5, 0.5, 0.114], ["Ga", 0.6667, 0.8333, 0.114], ["Ga", 0.5, 0.0, 0.114], ["Ga", 0.6667, 0.3333, 0.114], ["Ga", 0.8333, 0.6667, 0.114], ["Ga", 0.8333, 0.1667, 0.114], ["N", 0.1667, 0.6667, 0.1281], ["N", 0.3333, 1.0, 0.1281], ["N", 0.1667, 0.1667, 0.1281], ["N", 0.3333, 0.5, 0.1281], ["N", 0.5, 0.8333, 0.1281], ["N", 0.5, 0.3333, 0.1281], ["N", 0.6667, 0.6667, 0.1281], ["N", 0.8333, 1.0, 0.1281], ["N", 0.6667, 0.1667, 0.1281], ["N", 0.8333, 0.5, 0.1281], ["N", 0.0, 0.8333, 0.1281], ["N", 1.0, 0.3333, 0.1281], ["Ga", 0.1667, 0.6667, 0.171], ["Ga", 0.3333, 1.0, 0.171], ["Ga", 0.1667, 0.1667, 0.171], ["Ga", 0.3333, 0.5, 0.171], ["Ga", 0.5, 0.8333, 0.171], ["Ga", 0.5, 0.3333, 0.171], ["Ga", 0.6667, 0.6667, 0.171], ["Ga", 0.8333, 1.0, 0.171], ["Ga", 0.6667, 0.1667, 0.171], ["Ga", 0.8333, 0.5, 0.171], ["Ga", 0.0, 0.8333, 0.171], ["Ga", 1.0, 0.3333, 0.171], ["N", 0.0, 0.5, 0.1851], ["N", 0.1667, 0.8333, 0.1851], ["N", 0.0, 0.0, 0.1851], ["N", 0.1667, 0.3333, 0.1851], ["N", 0.3333, 0.6667, 0.1851], ["N", 0.3333, 0.1667, 0.1851], ["N", 0.5, 0.5, 0.1851], ["N", 0.6667, 0.8333, 0.1851], ["N", 0.5, 0.0, 0.1851], ["N", 0.6667, 0.3333, 0.1851], ["N", 0.8333, 0.6667, 0.1851], ["N", 0.8333, 0.1667, 0.1851], ["Ga", 0.0, 0.5, 0.228], ["Ga", 0.1667, 0.8333, 0.228], ["Ga", 0.0, 0.0, 0.228], ["Ga", 0.1667, 0.3333, 0.228], ["Ga", 0.3333, 0.6667, 0.228], ["Ga", 0.3333, 0.1667, 0.228], ["Ga", 0.5, 0.5, 0.228], ["Ga", 0.6667, 0.8333, 0.228], ["Ga", 0.5, 0.0, 0.228], ["Ga", 0.6667, 0.3333, 0.228], ["Ga", 0.8333, 0.6667, 0.228], ["Ga", 0.8333, 0.1667, 0.228], ["N", 0.1667, 0.6667, 0.2421], ["N", 0.3333, 1.0, 0.2421], ["N", 0.1667, 0.1667, 0.2421], ["N", 0.3333, 0.5, 0.2421], ["N", 0.5, 0.8333, 0.2421], ["N", 0.5, 0.3333, 0.2421], ["N", 0.6667, 0.6667, 0.2421], ["N", 0.8333, 1.0, 0.2421], ["N", 0.6667, 0.1667, 0.2421], ["N", 0.8333, 0.5, 0.2421], ["N", 0.0, 0.8333, 0.2421], ["N", 1.0, 0.3333, 0.2421], ["H", 0.3333, 1.0, 0.2644], ["H", 0.1667, 0.1667, 0.2644], ["H", 0.3333, 0.5, 0.2644], ["H", 0.5, 0.8333, 0.2644], ["H", 0.6667, 0.6667, 0.2644], ["H", 0.6667, 0.1667, 0.2644], ["H", 0.8333, 0.5, 0.2644], ["H", 0.0, 0.8333, 0.2644], ["H", 1.0, 0.3333, 0.2644], ["Ti", 0.7249, 0.8951, 0.832], ["O", 0.1467, 0.9401, 0.707], ["Ti", 0.6164, 0.7957, 0.7359], ["Ti", 0.5341, 0.197, 0.7413], ["O", 0.6546, 0.5002, 0.7018], ["O", 0.7322, 0.2825, 0.7384], ["Ti", 0.3637, 0.0258, 0.7907], ["Ti", 0.9468, 0.63, 0.9319], ["Ti", 0.0347, 0.7612, 0.7377], ["O", 0.9376, 0.2587, 0.7497], ["O", 0.6133, 0.5004, 0.8698], ["O", 0.9934, 0.9962, 0.9602], ["O", 0.1851, 0.8702, 0.6541], ["N", 0.5256, 0.3474, 0.7587], ["O", 0.4679, 0.1546, 0.7027], ["N", 0.6738, 0.8039, 0.9587], ["Ti", 0.9258, 0.8802, 0.8836], ["O", 0.8456, 0.8916, 0.7045], ["O", 0.1091, 0.1569, 0.7716], ["O", 0.1573, 0.5212, 0.9095], ["O", 0.0739, 0.1695, 0.713], ["O", 0.9574, 0.5037, 0.6556], ["O", 0.9832, 0.0109, 0.6571], ["O", 0.3848, 0.9983, 0.8836], ["O", 0.5381, 0.8001, 0.8397], ["O", 0.1938, 0.3468, 0.6546], ["Ti", 0.7761, 0.5999, 0.8468], ["N", 0.8084, 0.3269, 0.7946], ["Ti", 0.8473, 0.8437, 0.943], ["O", 0.5232, 0.653, 0.7042], ["O", 0.6219, 0.9279, 0.703], ["Ti", 0.3052, 0.9729, 0.6813], ["O", 0.1281, 0.0346, 0.9076], ["Ti", 0.2069, 0.9282, 0.8973], ["O", 0.9614, 0.8583, 0.7579], ["Ti", 0.3481, 0.668, 0.838], ["Ti", 0.7426, 0.2901, 0.9311], ["O", 0.667, 0.3596, 0.6579], ["Ti", 0.4601, 0.8233, 0.6785], ["O", 0.2519, 0.8744, 0.8165], ["Ti", 0.5116, 0.6485, 0.9434], ["N", 0.7177, 0.0417, 0.8085], ["N", 0.3221, 0.1894, 0.9576], ["Nb", 0.7928, 0.662, 0.781], ["N", 0.8527, 0.2455, 0.9556], ["Nb", 0.4457, 0.4901, 0.8818], ["N", 0.508, 0.6506, 0.9034], ["N", 0.3495, 0.3374, 0.9104], ["O", 0.9453, 0.7301, 0.8154], ["Nb", 0.1305, 0.3267, 0.7385], ["N", 0.3188, 0.865, 0.9677], ["O", 0.8059, 0.1251, 0.6562], ["Ti", 0.0322, 0.5087, 0.8805], ["Nb", 0.8135, 0.2322, 0.8303], ["Ti", 0.5195, 0.4808, 0.7324], ["N", 0.6894, 0.5113, 0.8112], ["Ti", 0.7479, 0.1344, 0.7694], ["O", 0.3411, 0.5086, 0.85], ["Ti", 0.4746, 0.3236, 0.9393], ["O", 0.8637, 0.689, 0.9619], ["O", 0.9292, 0.5832, 0.859], ["N", 0.3902, 0.1931, 0.8073], ["O", 0.3363, 0.8425, 0.7008], ["N", 0.5487, 0.1009, 0.7761], ["Ti", 0.2296, 0.705, 0.944], ["Ti", 0.0287, 0.0038, 0.6952], ["Ti", 0.8955, 0.4175, 0.7589], ["O", 0.1997, 0.4622, 0.7094], ["O", 0.1053, 0.5005, 0.7574], ["Ti", 0.2653, 0.6699, 0.7626], ["O", 0.1974, 0.7866, 0.757], ["Ti", 0.7705, 0.9719, 0.6762], ["O", 0.8011, 0.8483, 0.7997], ["O", 0.7613, 0.9753, 0.7529], ["N", 0.6538, 0.8124, 0.6551], ["Ti", 0.6383, 0.6413, 0.6737], ["O", 0.1878, 0.6587, 0.8553], ["N", 0.6518, 0.6601, 0.7543], ["O", 0.8441, 0.9558, 0.9097], ["O", 0.5166, 0.4956, 0.9608], ["O", 0.1551, 0.3285, 0.9605], ["N", 0.8983, 0.5946, 0.7598], ["O", 0.7904, 0.7812, 0.8546], ["O", 0.9589, 0.6467, 0.7053], ["Ti", 0.0399, 0.3734, 0.938], ["N", 0.8869, 0.4492, 0.9132], ["Ti", 0.6112, 0.3086, 0.8047], ["O", 0.647, 0.3363, 0.9599], ["Ti", 0.4865, 0.3122, 0.6786], ["O", 0.4674, 0.9609, 0.6551], ["N", 0.0386, 0.2387, 0.9106], ["Ti", 0.3223, 0.241, 0.774], ["O", 0.9526, 0.3402, 0.8611], ["O", 0.3567, 0.6426, 0.9601], ["N", 0.3809, 0.3616, 0.7034], ["O", 0.8358, 0.0528, 0.8579], ["O", 0.8094, 0.6558, 0.6553], ["Ti", 0.9243, 0.0047, 0.7741], ["Ti", 0.8633, 0.1218, 0.896], ["O", 0.3494, 0.6515, 0.6577], ["Ti", 0.3194, 0.4673, 0.6785], ["N", 0.0571, 0.5718, 0.9604], ["Ti", 0.5605, 0.1503, 0.8796], ["N", 0.8654, 0.1112, 0.8017], ["O", 0.5629, 0.2658, 0.9083], ["O", 0.4482, 0.7545, 0.7499], ["N", 0.4972, 0.493, 0.6549], ["N", 0.8818, 0.7447, 0.9087], ["O", 0.3527, 0.1597, 0.6558], ["N", 0.129, 0.7522, 0.9151], ["N", 0.6325, 0.2253, 0.8422], ["O", 0.3155, 0.086, 0.7566], ["Ti", 0.8389, 0.5284, 0.6769], ["O", 0.3132, 0.4053, 0.7584], ["Ti", 0.0942, 0.7574, 0.8361], ["Ti", 0.1799, 0.2017, 0.9301], ["O", 0.7011, 0.1394, 0.9017], ["O", 0.2979, 0.6491, 0.8008], ["O", 0.0911, 0.8801, 0.8641]]}, "definitions": "The barrier for holes is the channel's valence edge less the insulator's, and that for electrons is the insulator's conduction edge less the channel's. By our own rule, the glass's valence edge passes over one filled level for every 20 anions, which in oxides usually puts it 0.2 to 0.7 eV under the highest, and with nitrogen can put it further. Its conduction edge passes over up to as many empty levels that are spread over fewer than ten atoms.", "run_times": ["r²SCAN and HSE06 on the channel's crystal (4 atoms): 11 s on 16 vCPUs (Intel Xeon).", "melt, quench and vibrations of the glass with PET-MAD, 6 runs (106 atoms): 1,038 to 2,767 s each on 4 vCPUs (AMD EPYC, Intel Xeon).", "r²SCAN relaxation of the glass in the DFT code, 6 runs (106 atoms): 136 to 566 s each on 16 vCPUs (AMD EPYC, Intel Xeon).", "levels of the glass in the DFT code, once with HSE06 and twice with dielectric-dependent PBE0, 6 runs (106 atoms): 276 to 607 s each on 16 vCPUs (AMD EPYC, Intel Xeon).", "melt and quench of the insulator on the channel with PET-MAD, 10 runs (287 atoms): 681 to 1,826 s each on 16 vCPUs (AMD EPYC, Intel Xeon).", "r²SCAN relaxation of the stack in the DFT code, 10 runs (377 atoms): 422 to 1,109 s each on 16 vCPUs (AMD EPYC, Intel Xeon)."]}